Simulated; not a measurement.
{"formula": "C6H18N16O6", "space_group": "P-1", "property": "refractive index and optical absorption", "method": {"name": "r²SCAN+rVV10 by independent particles, moved to HSE06's gap, without excitons, local fields, phonons or spin–orbit coupling", "program": "dft", "known_error": "In our tests on three crystals of molecules or rare-gas atoms the refractive index was 6 to 9% too high, partly because their relaxed cells are denser than the measured ones."}, "notes": ["Local fields, which are strong in a molecule or a molecular ion, would lower the index most along its bonds, and can halve the birefringence, though they hardly changed a carbonate's.", "The onsets rest on HSE06's gap, which is too narrow in such crystals, and leave out excitons, which lower a real edge and so take back much of that error, or reverse it. In our two tests, that gap lay 0.3 and 0.4 eV above the measured edge of absorption.", "Coordinates of k are in the reciprocal axes of the conventional cell.", "The remaining notes are on the crystal's structure and ground state.", "In a crystal of molecules, the gap in r²SCAN+rVV10 was typically 35 to 45% narrower than by G₀W₀ in our tests."], "caution": "The crystal's structure or ground state is in some doubt; see the notes after the results.", "values": {"refractive_index_at_long_wavelengths": 1.8, "electronic_permittivity": 3.28, "refractive_index_at_589_nm": 1.9, "refractive_index_at_589_nm_by_polarisation": {"at 36° from b": 1.5, "at 30° from c": 1.9, "at 46° from a": 2.28}, "birefringence_at_long_wavelengths": 0.57, "birefringence_at_589_nm": 0.777, "abbe_number": 6.8, "onset_of_direct_absorption_at_1_per_μm_eV": 2.9, "onset_above_band_gap_eV": 0.03, "onset_of_direct_absorption_at_10_per_μm_eV": 2.91, "direct_absorption_at_589_nm_per_μm": 0, "efficiency_of_an_ideal_solar_cell_0.5_μm_thick_by_direct_absorption_percent": 5.8}, "structure": {"cell": {"a": 4.638, "b": 7.467, "c": 12.629, "alpha": 64.39, "beta": 80.09, "gamma": 84.37}, "sites": [["C", "2i", 0.0884, 0.4766, 0.4543], ["C", "2i", 0.3901, 0.9543, 0.2347], ["C", "2i", 0.4044, 0.3685, 0.36], ["H", "2i", 0.0686, 0.1448, 0.155], ["H", "2i", 0.06, 0.1482, 0.9085], ["H", "2i", 0.1119, 1.015, 0.36], ["H", "2i", 0.2628, 0.2437, 0.7107], ["H", "2i", 0.2282, 0.554, 0.1158], ["H", "2i", 0.2556, 0.5243, 0.0001], ["H", "2i", 0.3354, 0.0753, 0.0619], ["H", "2i", 0.3157, 0.3081, 0.8718], ["H", "2i", 0.4072, 0.8528, 0.4109], ["O", "2i", 0.2178, 0.8557, 0.5919], ["O", "2i", 0.217, 0.6237, 0.0307], ["O", "2i", 0.2702, 0.6943, 0.7782], ["N", "2i", 0.0316, 0.5599, 0.341], ["N", "2i", 0.2381, 0.4903, 0.2797], ["N", "2i", 0.2433, 0.0586, 0.1446], ["N", "2i", 0.2803, 0.1656, 0.8873], ["N", "2i", 0.3227, 0.3522, 0.4706], ["N", "2i", 0.3466, 0.733, 0.6723], ["N", "2i", 0.3018, 0.9466, 0.3423], ["N", "2i", 0.3652, 0.1465, 0.7807]], "relaxed_in": "r²SCAN+rVV10", "starting_structure": "a calculated one from the Materials Cloud three-dimensional crystals database, as copied in the data set Massive Atomic Diversity"}, "ground_state": {"method": "r²SCAN+rVV10", "program": "dft", "energy_above_hull_meV_per_atom": 284, "magnetic_order": "none"}, "notes_on_the_results": {"notes": ["Every transition is moved up by 0.78 eV, which makes the least direct gap 2.90 eV, as in HSE06. The band gap in HSE06 is 2.86 eV, and without phonons nothing is absorbed between the two.", "The transition across r²SCAN+rVV10's least direct gap, at a point near k = (−0.45, 0.25, 0.22), is weak: its Kane energy 2|p|²/m is 0.64 eV, as a mean over polarisations. The first transition at that point whose mean Kane energy is 1 eV or more lies 2.42 eV higher. But absorption is strong just above that gap, so the transition across the least direct gap doesn't describe the edge.", "Some polarisation reaches 1 per μm at 2.90 eV, and at 3.63 eV all of them do, a spread of 0.74 eV. The first polarisation lies at 39° from a and the last at 33° from c, 84° apart.", "Up to 10 eV, the mean ε₂, smoothed by 0.1 eV, has 5 peaks, of which the lowest in energy and the most prominent are 3.0 at 3.1 eV, 3.8 at 5.4 eV, 2.3 at 7.0 eV and 2.2 at 7.4 eV.", "The mean indices, the absorption, its onsets and the efficiency are from n and k averaged over the three principal polarisations, whose permittivities are the eigenvalues of the complex tensor. The electronic permittivity is the mean of those eigenvalues in the static limit, and so needn't be the mean index squared.", "Sunlight (AM1.5G) offers 2.7 mA/cm² above the band gap of 2.86 eV, of which a film 500 nm thick on a mirror, with no reflection at its front, absorbs 2.5. With only the radiative loss of a perfect absorber with that gap, a film's efficiency would be 5.8%.", "At photon energies where a polarisation has a negative ε₁ and an ε₂ under 0.05, it reflects light and hardly absorbs it, so its k counts as zero in the absorption, the onsets and the efficiency.", "The remaining notes are on the crystal's structure and ground state.", "The crystal's relaxation moved far from the starting structure."]}, "run_times": {"this_property": ["HSE06 single point with band energies (46 atoms, 30 k-points, bands at 7 k-points): 23 s on 16 vCPUs (AMD EPYC).", "r²SCAN+rVV10 single point with independent-particle optics (46 atoms, 48 k-points, 24-point k-mesh for the optics, 181 bands, k·p interpolation between the k-points): 36 s on 16 vCPUs (Intel Xeon).", "r²SCAN+rVV10 single point with independent-particle optics (46 atoms, 48 k-points, 1 k-point for the optics, 58 empty bands): 17 s on 16 vCPUs (AMD EPYC).", "Together these used 20 vCPU-minutes."]}}